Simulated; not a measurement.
{"formula": "ScZr2Ru4Ga", "space_group": "R-3m", "property": "phonon-limited electrical resistivity", "method": {"name": "Harmonic phonons and their coupling to the electrons by linear response in r²SCAN, without spin–orbit coupling, and then the Boltzmann equation, whose result our own script scales to the converged plasma energy", "program": "dft", "known_error": "In our tests it gave 0.35 to 1.6 times the measured resistivities of 37 compounds, and typically 0.85 times."}, "notes": ["The mesh of phonons stands for a supercell 13 Å wide. The electrons' smearing of 0.4 eV, with which the phonons were calculated, can hide a weak charge-density wave. For the sums over the Fermi surface, the phonons and their coupling were interpolated onto a much denser mesh.", "The resistivity that is given without an axis is the inverse of the conductivity's mean over directions, the mean free path is a mean too, and the plasma energy a root mean square.", "In our tests on 20 superconductors, λ in r²SCAN was typically 1.5 times the value inferred from experiment."], "values": {"resistivity_300K_microohm_cm": 14, "resistivity_by_axis_300K_microohm_cm": {"a": 15, "c": 13}, "resistivity_rise_300K_percent_per_K": 0.37, "resistivity_77K_microohm_cm": 2.1, "resistivity_of_8nm_wire_along_best_of_three_axes_300K_microohm_cm": 33, "current_weighted_mean_free_path_300K_nm": 13, "drude_lifetime_300K_fs": 20, "electronic_thermal_conductivity_by_wiedemann_franz_300K_W_per_m_K": 51, "plasma_energy_eV": 4.1, "plasma_energy_by_axis_eV": {"a": 4.0, "c": 4.3}, "root_mean_square_fermi_speed_1e6_m_per_s": 0.47, "states_of_both_spins_at_fermi_level_per_eV_per_atom": 0.46, "electron_phonon_coupling_lambda": 0.23, "transport_electron_phonon_coupling": 0.22, "phonon_energy_below_which_half_of_the_transport_coupling_lies_meV": 18, "phonon_energy_below_which_half_of_the_resistivity_at_77K_lies_meV": 17}, "structure": {"cell": {"a": 4.509, "c": 21.853}, "sites": [["Sc", "3a", 0, 0, 0], ["Zr", "6c", 0, 0, 0.2458], ["Ru", "6c", 0, 0, 0.1247], ["Ru", "6c", 0, 0, 0.3771], ["Ga", "3b", 0, 0, 0.5]], "relaxed_in": "r²SCAN", "starting_structure": "a calculated one from the Alexandria database"}, "ground_state": {"method": "r²SCAN", "program": "dft", "energy_above_hull_meV_per_atom": 3, "magnetic_order": "none"}, "notes_on_the_results": {"notes": ["In μΩ cm, the resistivity is 1207 times the transport coupling, λ_tr, over the square of the plasma energy in eV, times 0.95 for how fully 300 K excites the phonons, and times 0.97 for the rest: the current favours the states that scatter least, and the bands change within kT of the Fermi level. The rise with temperature and the value at 77 K are by Ziman's formula, which at 77 K lay 10 to 80% above the full Boltzmann equation in our tests.", "The wire is a square one along c, the best of three directions at right angles, whose walls scatter every electron diffusely. Wires in other directions may differ: in our two tests on cubic metals, they gave up to 7% more in NiAl, and about twice as much in ReO₃.", "The mean free path isn't scaled to the converged plasma energy, and its convergence with the mesh for the Fermi surface wasn't checked. With an eighth of the points on the mesh for the Fermi surface, the resistivity comes out 1% higher, and the wire's differs by under 1%. The full mesh's density of states is within 3% of the converged one. The phonons' own mesh wasn't refined. At q = (0, 0, 1.5) and q = (0.5, 0, 0.5) in the reciprocal axes of the cell that is given, where a distortion would double the primitive cell, the phonons are merely interpolated, so an instability there could be missed."]}, "run_times": {"this_property": ["r²SCAN single point, 2 runs (8 atoms): 3 s (108 k-points) and 9 s (864 k-points) on 4 vCPUs (AMD EPYC).", "r²SCAN relaxation (8 atoms, 320 k-points, 4 steps): 8 s on 4 vCPUs (AMD EPYC).", "r²SCAN DFPT electron–phonon coupling with its ground state, Boltzmann resistivity and Eliashberg equations (8 atoms, 432 k-points, 16-point q-mesh, 8,192-point fine k- and q-mesh): 9.6 min on 60 vCPUs (Intel Xeon).", "Together these used 9.7 vCPU-hours."]}}